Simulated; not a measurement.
{"formula": "Na2PuS3", "space_group": "C2/m", "property": "electric field gradients and quadrupole couplings", "method": {"name": "r²SCAN", "program": "dft", "known_error": "In our tests on 74 crystals, none a known magnet or with a U, 83 quadrupole couplings lay typically 10% from the measured ones, but small ones can be far off, and in four salts with nearly degenerate d orbitals Fe's Mössbauer splittings were mostly 1.6 to 3 times too large."}, "notes": ["The gradients are for atoms at rest. Vzz is the tensor's principal value of largest size. A coupling is the size of eQVzz/h, for the isotope's tabulated quadrupole moment Q (Stone, IAEA, INDC(NDS)-0833, 2021). A site's number counts its element's sites in the structure's order.", "Spin–orbit coupling is left out, which can move the gradients at and beside Pu. In our tests it moved some heavy elements' by next to nothing, and Bi's in Bi₂Se₃ by over half.", "The gradients are those of the magnetic state, whose order, uneven filling of the orbitals or slight distortion can give a site a gradient or an asymmetry that the structure's symmetry forbids. Where it makes a site's atoms differ, the largest is given. An NQR line leaves out the hyperfine field of that order, which would split it.", "The remaining notes are on the crystal's structure and ground state.", "A partly filled 5f shell has several states in r²SCAN, and a calculation can end in one that is up to 0.1 eV per atom above the lowest, with another gap and another ranking of the magnetic orders.", "r²SCAN puts the filled 5f levels of plutonium too high and the empty ones too low, so the real gap may be much wider than r²SCAN's.", "r²SCAN can choose the wrong magnetic order, or give one to a crystal that really has none."], "caution": "Some of these results are doubtful; see the notes after them.", "structure": {"cell": {"a": 6.939, "b": 12.151, "c": 6.954, "beta": 109.88}, "sites": [["Na", "2a", 0, 0, 0], ["Na", "2d", 0, 0.5, 0.5], ["Na", "4g", 0, 0.3403, 0], ["Pu", "4h", 0, 0.167, 0.5], ["S", "4i", 0.2209, 0, 0.7294], ["S", "8j", 0.2459, 0.1784, 0.272]], "relaxed_in": "r²SCAN", "starting_structure": "a calculated one from the Alexandria database"}, "values": {"sites": {"Na1": {"Vzz_1e21_V_per_m2": -0.9, "asymmetry": 0.18, "Vzz_axis": "towards a neighbouring S", "isotope": "23Na", "quadrupole_coupling_size_MHz": 2.26, "highest_NQR_line_MHz": 1.14}, "Na2": {"Vzz_1e21_V_per_m2": 0.37, "asymmetry": 0.04, "Vzz_axis": "at 56° to its shortest bond (to S)", "isotope": "23Na", "quadrupole_coupling_size_MHz": 0.928, "highest_NQR_line_MHz": 0.464}, "Na3": {"Vzz_1e21_V_per_m2": 0.41, "asymmetry": 0.67, "Vzz_axis": "towards a neighbouring S", "isotope": "23Na", "quadrupole_coupling_size_MHz": 1.03, "highest_NQR_line_MHz": 0.553}, "Pu": {"Vzz_1e21_V_per_m2": null}, "S1": {"Vzz_1e21_V_per_m2": -1.55, "asymmetry": 0.89, "isotope": "33S", "quadrupole_coupling_size_MHz": 2.59, "highest_NQR_line_MHz": 1.46}, "S2": {"Vzz_1e21_V_per_m2": -0.99, "asymmetry": 0.29, "isotope": "33S", "quadrupole_coupling_size_MHz": 1.66, "highest_NQR_line_MHz": 0.842}}}, "ground_state": {"method": "r²SCAN", "program": "dft", "energy_above_hull_meV_per_atom": 0, "magnetic_order": "ferromagnetic", "kind_of_order_is_decided_in_this_method": false}, "notes_on_the_results": {"notes": ["In 10²¹ V/m², Vzz comes out as −13.7 (asymmetry 0.86) at Pu. That isn't given as a value, since the f shell may be partly filled, and this calculation can't be relied on for which of its orbitals are filled.", "Where the asymmetry is near 1, Vzz's sign and axis say little.", "The remaining notes are on the crystal's structure and ground state.", "The ground state's moments on plutonium are the spins alone, without the orbital moments that spin–orbit coupling brings. The real moments on plutonium, and their order, may be quite different, or they may vanish.", "The magnetic order is undecided, since the lowest states are too close to rank with confidence.", "The gap depends on the order: in r²SCAN and on the same k-points, another state, with opposed spins and no net moment, has a gap that is 0.06 eV wider."]}, "run_times": {"this_property": ["r²SCAN single point with electric field gradients (12 atoms, 160 k-points, spin-polarised): 19 s on 16 vCPUs (AMD EPYC)."]}}